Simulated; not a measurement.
{"formula": "MnFePt4Ga2", "space_group": "P4/mmm", "property": "magnetic ground state among collinear orders", "method": {"name": "r²SCAN", "program": "dft", "known_error": "On metals of V to Ni other than oxides and halides in our tests, it told rightly whether a magnet has a net moment or is an antiferromagnet in 82 of 96, made strong magnets' net moments 14% too large on average, and gave moments to 13 of 22 that have no magnetic order. Its competing phases and elements may have used any of our builds. Put on one zero, their energies agreed within 0.13 meV per atom in nine of ten, but about one magnetic run in fifty ended in another state."}, "notes": ["The moments are spins alone, and a site's is that within a sphere whose radius is about 0.4 of its atom's shortest bond.", "A label such as Ga1 counts that element's sites, in the structure's order.", "The values with spin–orbit coupling rest on a further run, with no atom moved and the spins started along c. All the others leave it out.", "Moments that are too large can reverse the polarisation's sign, as they do in iron.", "r²SCAN puts the magnetic metals Cr, Fe and Co too low in energy beside many of their compounds, so one that has been made can seem unstable, most of all where that element is among its competing phases.", "In our tests r²SCAN made most magnetic metals' net moments too large, a few by over half. A weak moment can be several times too large, and even a large one may not be real."], "caution": "Some of these results are doubtful; see the notes after them.", "structure": {"cell": {"a": 3.964, "c": 7.352}, "sites": [["Mn", "1a", 0, 0, 0], ["Fe", "1d", 0.5, 0.5, 0.5], ["Pt", "4i", 0, 0.5, 0.2512], ["Ga", "1b", 0, 0, 0.5], ["Ga", "1c", 0.5, 0.5, 0]], "relaxed_in": "r²SCAN", "starting_structure": "a calculated one from the Open Quantum Materials Database"}, "values": {"magnetic_order": "ferromagnetic", "kind_of_order_is_decided_in_this_method": false, "net_moment_μB_per_formula_unit": 7.84, "magnetisation_T": 0.79, "site_moments_μB": {"Mn": 3.97, "Fe": 3.27, "Pt": 0.19, "Ga1": -0.04, "Ga2": -0.05}, "spin_polarisation_at_fermi_level_percent": -49, "with_spin_orbit": {"sizes_of_spin_moments_μB": {"Mn": 4.0, "Fe": 3.32, "Pt": 0.22}, "net_spin_moment_μB_per_formula_unit": 8.13}, "without_it_on_the_same_k_points": {"sizes_of_spin_moments_μB": {"Mn": 3.97, "Fe": 3.29, "Pt": 0.2}, "net_spin_moment_μB_per_formula_unit": 7.9}, "list_of_orders": [{"order": "parallel spins", "energy_meV_per_magnetic_atom": 0}, {"order": "spins opposed in 1/4 of the Mn–Mn pairs at 3.96 Å, 1/4 of the Fe–Fe pairs at 3.96 Å, 1/4 of the Fe–Mn pairs at 4.62 Å and half of the Mn–Mn pairs at 7.36 Å", "energy_meV_per_magnetic_atom": 28}, {"order": "spins opposed in all of the Mn–Mn pairs at 3.96 Å, all of the Fe–Fe pairs at 3.96 Å, half of the Fe–Mn pairs at 4.62 Å and all of the Mn–Mn pairs at 7.36 Å", "energy_meV_per_magnetic_atom": 30}, {"order": "Fe opposed to Mn (spins opposed in none of the Mn–Mn pairs at 3.96 Å, none of the Fe–Fe pairs at 3.96 Å, all of the Fe–Mn pairs at 4.62 Å and none of the Mn–Mn pairs at 7.36 Å)", "energy_meV_per_magnetic_atom": 142}]}, "ground_state": {"method": "r²SCAN", "program": "dft", "energy_above_hull_meV_per_atom": 47}, "notes_on_the_results": {"notes": ["By their coarse meshes of k-points, the list's energies can be several meV off.", "The polarisation is averaged over about 0.1 eV, and is negative since it favours the minority spin.", "The search of magnetic orders also led to another form, with space group P4/mmm and 14.50 Å³ per atom, which is 6 meV per atom lower, and which the energy above the hull doesn't count. That form is ferromagnetic, with moments of up to 4.04 μB within atomic spheres.", "The magnetic order is undecided, since the lowest states are too close to rank with confidence. One of them has opposed spins and no net moment, and the values are for another.", "This is the lowest state, but for one that is told of below, found from ten collinear starts. The list's distances and energies, per Mn or Fe atom, are from rougher runs with fewer k-points, on the structure relaxed from parallel spins. With the two compared states relaxed and with the full k-points, the best other state lies 2.6 meV per Mn or Fe atom higher. The best other state turns over less often than the simplest orders do, as with two layers up and two down, or unevenly, as with one spin in four. Against parallel spins, the lowest of the simplest lies at +19.2 meV per Mn or Fe atom with the full k-points. The list leaves out further states, from +44 up.", "The best other state, which lay at +28 meV per Mn or Fe atom in the rougher runs, has relaxed into a structure that differs from the ground state's by a strain of up to 1.6% and shifts of up to 0.04 Å. A start with parallel spins that is relaxed from there ends in another form, 6 meV per atom below the one whose results are given here. So the difference between the orders holds a change of structure, and isn't only a coupling of the spins."]}}